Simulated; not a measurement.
{"formula": "MnIr3Al2", "space_group": "P-3m1", "property": "magnetic moments under pressure", "method": {"name": "r²SCAN, from cells of slightly less and more volume with the shape and atoms relaxed, at 0 K", "program": "dft", "known_error": "In our tests of r²SCAN on three strongly magnetic metals, the net moment's fall with pressure was within 12% of the measured one in two of them, but three times too small in YFe₂, and in 29 crystals whose d ln m/d ln V was 1 or more, another meta-GGA found no magnetic order in half, and typically differed by a factor of two in the rest."}, "notes": ["The values leave out spin–orbit coupling.", "The remaining notes are on the crystal's structure and ground state.", "r²SCAN can give a metal moments that are too large, or that the real one lacks, and can choose the wrong order."], "structure": {"cell": {"a": 4.252, "c": 5.22}, "sites": [["Mn", "1a", 0, 0, 0], ["Ir", "1b", 0, 0, 0.5], ["Ir", "2d", "1/3", "2/3", 0.175], ["Al", "2d", "1/3", "2/3", 0.6734]], "relaxed_in": "r²SCAN", "starting_structure": "a guess, made by putting other elements into another crystal's structure, and relaxing or resizing it with learned potentials"}, "values": {"log_moment_slope_with_log_volume": 0.45, "hydrostatic_bulk_modulus_GPa": 240}, "ground_state": {"method": "r²SCAN", "program": "dft", "energy_above_hull_meV_per_atom": 0, "magnetic_order": "antiferromagnetic"}, "notes_on_the_results": {"notes": ["With 2% less and more volume (steps of 0.02 in ln V), and the shape and atoms relaxed, in the same magnetic order, the pressure changes by +5.03 and −4.58 GPa, which is a bulk modulus of 240 GPa. Each 1% of volume changes a by 0.33% and c by 0.35%.", "The integral of the spin density's size, which is 0.79 μB per atom, changes by −0.91% when squeezed and by +0.90% when stretched, so d ln m/d ln V is 0.45."]}, "run_times": {"this_property": ["r²SCAN relaxation in a fixed cell, 5 runs (12 atoms, 576 k-points, spin-polarised): from 14 s (1 step) to 21 s (3 steps) on 16 vCPUs (AMD EPYC), summing to 90 s."]}}